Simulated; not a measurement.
{"formula": "CuCrZrS4", "space_group": "P2/m", "property": "relaxed structure and formation energy", "method": {"name": "r²SCAN", "program": "dft", "known_error": "On compounds other than oxides and halides in our tests, it missed measured formation enthalpies by 0.06 eV per atom and volumes by 1.6% on average. Its competing phases and elements may have used any of our builds. Put on one zero, their energies agreed within 0.13 meV per atom in nine of ten, but about one magnetic run in fifty ended in another state."}, "notes": ["A learned potential took the relaxation's first steps, and DFT finished it. No distortion of lower symmetry was looked for, except any that an order of spins or orbitals brings, so the crystal may be unstable against one.", "The hull is built from a list of measured and predicted phases of these elements, in the same method. Most of those were relaxed by a learned potential and then loosely by DFT, which in a few left the potential's cell as it was.", "In our tests the cohesive energies of 22 transition metals missed by 0.4 eV per atom on average, and a compound carries its elements' errors in proportion.", "A label such as S1 counts that element's sites, in the structure's order.", "The formation energy is relative to fcc Cu, antiferromagnetic bcc Cr, ω-Zr (lower in r²SCAN than its usual form) and orthorhombic S₈.", "Its gap is called direct or indirect in the zone of the magnetic cell, which is twice as large as the crystal's primitive cell and folds its bands.", "r²SCAN can choose the wrong magnetic order, or give one to a crystal that really has none."], "caution": "Some of these results are doubtful; see the notes after them.", "structure": {"cell": {"a": 5.878, "b": 3.573, "c": 6.109, "beta": 92.11}, "sites": [["Cu", "1a", 0, 0, 0], ["Cr", "1d", 0.5, 0, 0], ["Zr", "1h", 0.5, 0.5, 0.5], ["S", "2m", 0.2521, 0, 0.3124], ["S", "2n", 0.2595, 0.5, 0.8408]], "relaxed_in": "r²SCAN", "before_relaxation": {"source": "a calculated one from the Materials Project", "space_group": "P2/m", "cell": {"a": 5.954, "b": 3.578, "c": 6.082, "beta": 92.72}, "sites": [["Cu", "1a", 0, 0, 0], ["Cr", "1d", 0.5, 0, 0], ["Zr", "1h", 0.5, 0.5, 0.5], ["S", "2m", 0.2532, 0, 0.309], ["S", "2n", 0.2617, 0.5, 0.8408]]}}, "values": {"formation_energy_eV_per_atom": -1.168, "energy_above_hull_meV_per_atom": 75, "cohesive_energy_eV_per_atom": 4.72, "band_gap_eV": 0.25, "gap_is_direct": true, "least_direct_gap_eV": 0.25, "density_g_per_cm3": 4.34, "volume_Å3_per_atom": 18.32, "magnetic_order": "antiferromagnetic", "kind_of_order_is_decided_in_this_method": true, "net_moment_μB_per_formula_unit": 0.0, "dimensions_of_bonding": 3, "is_polar": false, "nearest_neighbours_Å": {"Cu–S": 2.37, "Cr–S": 2.44, "Zr–S": 2.55}, "neighbours": {"Cu": "6 S (2 at 2.37 and 4 at 2.56 Å) and 2 Cr at 2.94 Å [CuS₆ octahedron, angles 87 to 93°]", "Cr": "6 S (2 at 2.44 and 4 at 2.46 Å) and 2 Cu at 2.94 Å [CrS₆ octahedron, angles 87 to 93°]", "Zr": "6 S (4 at 2.55 and 2 at 2.56 Å) [ZrS₆ octahedron]", "S1": "1 Cu at 2.37 Å, 1 Cr at 2.44 Å and 2 Zr at 2.55 Å", "S2": "2 Cr at 2.46 Å, 1 Zr at 2.56 Å and 2 Cu at 2.56 Å"}, "shortest_distances_of_other_pairs_Å": {"Cr–Zr": 3.54, "Cu–Cu": 3.57, "Cr–Cr": 3.57, "Zr–Zr": 3.57}, "lowest_mixture_of_other_formulas": [{"formula": "CuCr2S4", "space_group": "Fd-3m", "share_of_atoms": 0.5, "formation_energy_eV_per_atom": -0.89, "structure_is_from": "the Materials Project"}, {"formula": "CuZr2S4", "space_group": "Fd-3m", "share_of_atoms": 0.5, "formation_energy_eV_per_atom": -1.546, "structure_is_from": "the Materials Project"}], "energy_above_that_mixture_meV_per_atom": 50}, "notes_on_the_results": {"notes": ["Through its 6 S, Cu shares faces with 2 Cr, edges with 2 Cu, and corners with 4 Cr and 8 Zr. Through its 6 S, Cr shares faces with 2 Cu, edges with 2 Cr and 4 Zr, and corners with 4 Cu. Through its 6 S, Zr shares edges with 4 Cr and 2 Zr, and corners with 8 Cu.", "The crystal lies 75 meV per atom above another structure of this formula, one from the Materials Project in space group Imma. That structure has a formation energy of −1.243 eV per atom and 18.8 Å³ per atom, and is listed with 14 atoms in its primitive cell. On its own mesh of k-points, that structure's gap is 0.3 eV in r²SCAN (a full calculation may find another magnetic order, and a gap that differs by about 1 eV).", "Calculated moments can open a gap as narrow as this crystal's in one that is really a metal, as r²SCAN's do in TaSe₂, though a real gap may also be wider."]}, "run_times": {"relaxation_and_ground_state": ["The learned potential PET-OMat, first guess at the structure, which DFT may not use (7 atoms): 14 s on 4 vCPUs (AMD EPYC).", "r²SCAN single point, 2 runs (7 atoms): 10 s (72 k-points, spin-polarised) and 15 s (350 k-points, light settings) on 4 vCPUs.", "r²SCAN single point, 18 runs (spin-polarised): from 7 s (14 atoms, 196 k-points, light settings) to 43 s (14 atoms, 336 k-points) on 16 vCPUs, summing to 4.9 min.", "r²SCAN relaxation (7 atoms, 150 k-points, spin-polarised, 7 steps): 10 s on 16 vCPUs (AMD EPYC).", "r²SCAN single point with band energies, 3 runs (14 atoms, 336 k-points, spin-polarised): from 24 s (bands at 31 k-points) to 44 s (bands at 159 k-points) on 16 vCPUs, summing to 93 s.", "Together these used 1.8 vCPU-hours."]}}